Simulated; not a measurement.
{"molecule": "Co(CO)(NO)", "what": "The cross section and rate for the ionisation of carbonyl(nitrosyl)cobalt by electrons, with its polarisability, in the gas", "formula": "CCoNO2", "ligands": {"CO": "carbonyl", "NO": "nitrosyl"}, "about": "Each species is calculated as one molecule in vacuum, in its lowest form found. Molecules are chosen to fill series, and some have never been made.", "series": ["The ions of M(CO)(NO), in the gas", "The ions of Co(CO)ₙ(NO), in the gas"], "method": {"structure": "The lowest form found of the neutral, a singlet, from starts that the learned potential OrbMol-v2 proposed. It was relaxed in ωB97X-D3(BJ), in PySCF.", "cross_section": "The binary-encounter-Bethe (BEB) model of Kim and Rudd (Phys. Rev. A 50, 3954), a formula with no fitted constant, on the binding and kinetic energies of Hartree–Fock orbitals from PySCF 2.15.1. Those are in def2-TZVP. The level with the largest share (22%) of the orbital that ωB97X-D3(BJ)'s ion lacks is moved to ωB97M-V's vertical ionisation energy, as is any that lies above that, and the others keep Hartree–Fock's energies, which are often too deep. The rates depend strongly on those levels, so they're rougher than the peak. It's the total over all the ions that a collision gives, but leaves out excitation followed by autoionisation. Orbitals of like energies are listed together. Atoms beyond Ne have that basis uncontracted, and SBKJC core potentials, after Huo and Kim (Chem. Phys. Lett. 319, 576). Ionisation from those cores is left out.", "on_G₀W₀'s_levels": "The same sum, on ωB97X-D3(BJ)'s orbitals in that basis, with their binding energies from PySCF's G₀W₀ (density-fitted, by analytic continuation), and with no level moved. Each estimates a band of the photoelectron spectrum, without spin–orbit coupling, though beyond about 20 eV a real band often breaks up into satellites. Levels that DFT puts deeper than 40 eV only keep DFT's energies, and are marked so. A level's make-up is Löwdin's, in the free atoms' orbitals. Each spin has levels of its own, which only roughly stand for the ion's multiplets.", "dipole_and_polarisability": "ωB97M-V without its VV10 term, in PySCF, with all electrons in x2c-TZVPPall and diffuse functions. The polarisability is the electronic part alone, from the dipole in small static fields."}, "checks_against_measurements": ["On 1 measured peak cross section of a transition metal's compound, BEB on Hartree–Fock's levels is off by 0.30 Å² (2.0%), but that is too few to judge. BEB on G₀W₀'s levels is off by 9.7%.", "The rates, and the cross sections away from the peak, aren't checked.", "On 23 measured first photoelectron bands of transition metals' compounds (mostly closed shells), G₀W₀ is off by a mean of 0.25 eV (2.6%) and at most 0.7 eV, which passes the limit of 5% that was set beforehand. Their deeper levels aren't checked.", "On 16 measured polarisabilities (of hydrides, halides, three metallocenes and OsO4), ωB97M-V is off by a mean of 0.31 Å³ (3.6%), which passes the limit of 6% that was set beforehand, as do its trends. It had no case like this one, so this counts as unchecked."], "doubts": ["Some of these results are doubtful; see the notes after them."], "vertical_ionisation_energy_eV": {"ωB97M-V": 7.53, "PBE0-D3(BJ)": 7.66, "r²SCAN-D4": 7.78, "B2GP-PLYP-D3(BJ)": 7.39, "CCSD(T)": 7.5}, "Hartree–Fock_orbitals_[binding_eV,kinetic_eV,electrons]": [[8.0, 54.8, 1], [10.1, 65.3, 2], [14.3, 72.8, 1], [14.4, 63.2, 1], [15.0, 159.0, 1, "moved to the ionisation energy"], [15.3, 111.3, 1], [15.6, 83.7, 1], [15.9, 120.9, 1], [16.1, 91.0, 1], [16.5, 99.4, 1], [16.6, 71.0, 1], [17.1, 148.3, 1], [17.6, 188.9, 1], [18.3, 56.4, 1], [18.7, 177.7, 2], [19.0, 107.6, 1], [19.1, 70.6, 2], [19.5, 102.4, 1], [20.1, 139.1, 1], [20.9, 70.9, 1], [22.1, 73.9, 1], [25.5, 76.4, 2], [40.1, 77.6, 2], [40.9, 74.6, 2], [79.6, 114.3, 1], [82.7, 114.9, 3], [84.1, 115.7, 1], [85.9, 115.5, 1], [124.9, 60.4, 1], [127.5, 60.6, 1], [308.2, 436.0, 2], [425.7, 602.0, 2], [561.1, 794.4, 4]], "BEB_cross_section_Å²": {"8 eV": 0.0161, "10 eV": 0.245, "12 eV": 0.625, "15 eV": 1.16, "20 eV": 2.33, "30 eV": 4.67, "50 eV": 7.1, "70 eV": 8.05, "100 eV": 8.41, "200 eV": 7.59, "500 eV": 5.03, "1000 eV": 3.22}, "its_peak": {"eV": 104, "Å²": 8.42}, "BEB_rate_coefficient_for_Maxwellian_electrons_m³_per_s": {"kT = 2 eV": {"value": 3.2e-16, "with_the_methods'_highest_and_lowest_ionisation_energies": [3.1e-16, 3.3e-16]}, "kT = 3 eV": {"value": 1.9e-15, "with_the_methods'_highest_and_lowest_ionisation_energies": [1.8e-15, 1.9e-15]}, "kT = 5 eV": {"value": 1e-14, "with_the_methods'_highest_and_lowest_ionisation_energies": [9.8e-15, 1e-14]}, "kT = 10 eV": {"value": 4.9e-14, "with_the_methods'_highest_and_lowest_ionisation_energies": [4.9e-14, 5e-14]}}, "on_G₀W₀'s_levels": {"G₀W₀_levels_[binding_eV,kinetic_eV,electrons,make-up]": [[7.8, 93.3, 1, "36% N 2p, 31% O 2p"], [8.2, 88.9, 1, "36% N 2p, 33% O 2p"], [8.5, 159.3, 1, "73% Co 3d"], [8.7, 189.3, 1, "91% Co 3d"], [8.9, 145.2, 1, "67% Co 3d"], [9.4, 172.5, 1, "76% Co 3d"], [9.7, 185.9, 2, "84% Co 3d"], [10.1, 191.0, 1, "85% Co 3d"], [10.6, 202.8, 1, "91% Co 3d"], [14.3, 63.6, 1, "48% O 2p, 41% N 2p"], [14.4, 55.8, 1, "49% O 2p, 41% N 2p"], [15.5, 76.0, 1, "33% O 2p"], [15.8, 58.3, 1, "27% O 2p, 25% C 2s"], [16.2, 56.3, 6, "62% O 2p"], [16.4, 72.3, 1, "37% O 2p"], [17.0, 69.7, 1, "43% O 2p, 20% N 2p"], [19.5, 70.0, 2, "48% O 2p, 22% C 2s"], [20.3, 74.3, 1, "37% N 2s, 20% O 2s"], [22.2, 75.1, 1, "41% N 2s, 22% O 2s"], [34.1, 75.0, 1, "48% O 2s, 26% N 2s"], [35.3, 78.3, 3, "55% O 2s"], [67.2, 113.5, 3, "100% Co 3p", "DFT's"], [69.9, 114.6, 3, "99% Co 3p", "DFT's"], [105.3, 59.8, 1, "98% Co 3s", "DFT's"], [107.8, 60.2, 1, "98% Co 3s", "DFT's"], [283.2, 435.4, 2, "99% C 1s", "DFT's"], [394.5, 601.4, 2, "100% N 1s", "DFT's"], [525.1, 793.7, 4, "100% O 1s", "DFT's"]], "BEB_cross_section_Å²": {"8 eV": 0.00972, "10 eV": 0.331, "12 eV": 0.868, "15 eV": 1.64, "20 eV": 3.34, "30 eV": 6.27, "50 eV": 9.15, "70 eV": 10.2, "100 eV": 10.6, "200 eV": 9.51, "500 eV": 6.29, "1000 eV": 4.03}, "its_peak": {"eV": 101, "Å²": 10.6}, "BEB_rate_coefficient_for_Maxwellian_electrons_m³_per_s": {"kT = 2 eV": 4.2e-16, "kT = 3 eV": 2.6e-15, "kT = 5 eV": 1.4e-14, "kT = 10 eV": 6.6e-14}, "agreement": "Its first level, at 7.81 eV, is 4% above ωB97M-V's vertical ionisation energy. Its peak is 26% above that on Hartree–Fock's levels, and its rate at kT = 3 eV is 37% above theirs."}, "in_ωB97M-V": {"dipole_moment_D": 3.14, "mean_polarisability_Å³": 9.84}, "atoms_in_ωB97X-D3(BJ)_Å": "Co 0.000 0.000 0.000; C -0.697 -1.656 -0.095; O -1.044 -2.738 -0.065; N 1.301 0.706 0.876; O 2.212 1.077 1.526", "notes_on_the_results": {"doubts": ["Hartree–Fock settled in another electronic state than DFT's, so the sum on its levels is rougher than usual.", "In ωB97M-V, Co(CO)(NO) is a mixture of spins (⟨S²⟩ is 1.46, against 0.00 for a pure singlet), and no energy is corrected for that.", "In ωB97M-V, Co(CO)(NO)⁺ at the neutral's structure is a mixture of spins (⟨S²⟩ is 1.51, against 0.75 for a pure doublet), and no energy is corrected for that."]}, "run_times": ["ωB97X-D3(BJ) relaxations of a neutral species, with its vibrations, and its single points in four functionals and with spin–orbit coupling, and its ions at that structure, its Hartree–Fock orbitals and its dipole in small fields, in PySCF (5 atoms): 884 s on 4 vCPUs (AMD EPYC).", "ωB97X-D3(BJ) single points of a neutral and its cation, with the neutral's Hartree–Fock orbitals and G0W0 levels, in PySCF (5 atoms): 209 s on 4 vCPUs (Intel Xeon)."]}